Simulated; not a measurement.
{"formula": "CsTm2Cu3Se5", "space_group": "Cmcm", "property": "band gap under pressure", "method": {"name": "r²SCAN, from cells of slightly less and more volume with the shape and atoms relaxed, at 0 K", "program": "our DFT code", "known_error": "In our tests of r²SCAN on nine mostly stiff crystals without moments, the gap's dE/d ln V was on average 1.0 eV from the measured one and its dE/dP 7 meV per GPa, though a soft crystal's error per GPa can be many times that; none of those tests used our PAW files with 4f in the core."}, "notes": ["With 4f held in the core, the band edges are those of the other electrons, and the real crystal may have a 4f level between them.", "The remaining notes are on the crystal's structure and ground state.", "Tm is calculated as trivalent, with its 4f electrons held in the core, so their moment and levels are left out. Its PAW file is pslibrary's, regenerated with an added f projector that was set by agreement with VASP.", "Tm's empty 4f level may really lie below the conduction band, and narrow the gap.", "r²SCAN puts Cu's and Ag's filled d levels too high, so such a compound's gap is typically 0.6 to 1.1 eV too narrow, and can close."], "caution": "Some of these results are doubtful; see the notes after them.", "structure": {"cell": {"a": 4.079, "b": 14.572, "c": 17.192}, "sites": [["Cs", "4c", 0, 0.0609, 0.25], ["Tm", "8f", 0, 0.1933, 0.5921], ["Cu", "4c", 0, 0.3446, 0.25], ["Cu", "8f", 0, 0.4186, 0.5322], ["Se", "4c", 0, 0.7626, 0.25], ["Se", "8f", 0, 0.169, 0.0688], ["Se", "8f", 0, 0.4366, 0.1122]], "relaxed_in": "r²SCAN", "starting_structure": "a measured one from the Crystallography Open Database"}, "values": {"gap_slope_with_pressure_meV_per_GPa": -41.7, "gap_slope_with_log_volume_eV": 2.17, "least_direct_gap_slope_with_log_volume_eV": 0.21, "hydrostatic_bulk_modulus_GPa": 51.9}, "ground_state": {"method": "r²SCAN", "program": "our DFT code", "energy_above_hull_meV_per_atom": 8, "band_gap_eV": 1.54, "magnetic_order_without_4f_moments": "none"}, "notes_on_the_results": {"notes": ["With 2% less and more volume (steps of 0.02 in ln V), and the shape and atoms relaxed, the pressure changes by +1.10 and −0.98 GPa, which is a bulk modulus of 51.9 GPa. Each 1% of volume changes a by 0.29%, b by 0.32% and c by 0.39%.", "The r²SCAN gap changes by −43 meV when squeezed and by +43 meV when stretched, so dE/d ln V is 2.17 eV and dE/dP is −41.7 meV per GPa.", "The least direct gap changes by −4 meV when squeezed and by +5 meV when stretched, so its dE/d ln V is 0.21 eV and its dE/dP is −4.1 meV per GPa.", "Its elastic constants didn't settle whether the structure is mechanically stable, and these results are for it with its symmetry kept.", "A slope of under 1 eV in the volume is within the method's error, so even its sign is unsure."]}, "run_times": {"this_property": ["Our DFT code, r²SCAN relaxation in a fixed cell, 6 runs (22 atoms, 96 k-points): from 24 s (2 steps) to 94 s (4 steps) on 16 vCPUs, summing to 4.4 min.", "Our DFT code, r²SCAN single point with band energies, 3 runs (22 atoms, 20 k-points, bands at 32 k-points): 18 to 30 s each on 16 vCPUs (Intel Xeon), summing to 71 s.", "Together these used 90 vCPU-minutes."]}}